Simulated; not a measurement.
{"formula": "Ru2As3P", "space_group": "Pm", "property": "infrared spectrum", "method": {"name": "r²SCAN, from the harmonic vibrations at Γ and the Born charges", "program": "dft", "known_error": "In our tests of r²SCAN on 200 measured infrared and Raman lines of 41 crystals, half of the frequencies were within 1.6% and nine in ten within 7%, soft ones worst, but no intensity was compared with a measurement."}, "notes": ["By symmetry, the optical modes are 10A′ + 5A″, seen in both Raman and infrared spectra.", "Only a few kinds of bond are examined in naming a mode's motion, so it may also stretch others.", "The lines are at their harmonic, transverse frequencies. Stability away from Γ wasn't calculated. Intensities are areas, averaged over directions and for a mole of the formula as it's written. A relative one has the largest as 100. Brackets give the direction of the field that is absorbed. Only the main shares of the kinetic energy are given."], "caution": "The crystal's structure or ground state is in some doubt; see the notes after the results.", "structure": {"cell": {"a": 5.358, "b": 2.974, "c": 6.131, "beta": 90.84}, "sites": [["Ru", "1a", 0, 0, 0], ["Ru", "1b", 0.482, 0.5, 0.4851], ["As", "1a", 0.1577, 0, 0.6285], ["As", "1a", 0.8163, 0, 0.3608], ["As", "1b", 0.6494, 0.5, 0.8681], ["P", "1b", 0.3142, 0.5, 0.1279]], "relaxed_in": "r²SCAN", "starting_structure": "a calculated one from the Open Quantum Materials Database"}, "values": {"infrared_active_lines": 15, "strongest_line_cm-1": 262, "its_intensity_km_per_mol": 911, "total_intensity_km_per_mol": 4083, "highest_polar_longitudinal_frequency_cm-1": 427, "lines": [{"frequency_cm-1": 136, "symmetry": "A″ (∥ b)", "relative_intensity": 1, "raman_active": true, "kinetic_energy": "As 97%"}, {"frequency_cm-1": 157, "symmetry": "A″ (∥ b)", "relative_intensity": 0, "raman_active": true, "kinetic_energy": "As 99%"}, {"frequency_cm-1": 166, "symmetry": "A′ (⊥ b)", "relative_intensity": 10, "raman_active": true, "kinetic_energy": "As 67%, Ru 27%"}, {"frequency_cm-1": 176, "symmetry": "A″ (∥ b)", "relative_intensity": 39, "raman_active": true, "kinetic_energy": "Ru 71%, As 25%"}, {"frequency_cm-1": 190, "symmetry": "A′ (⊥ b)", "relative_intensity": 13, "raman_active": true, "kinetic_energy": "As 60%, Ru 37%"}, {"frequency_cm-1": 200, "symmetry": "A″ (∥ b)", "relative_intensity": 43, "raman_active": true, "kinetic_energy": "Ru 65%, As 28%"}, {"frequency_cm-1": 210, "symmetry": "A′ (⊥ b)", "relative_intensity": 14, "raman_active": true, "kinetic_energy": "Ru 61%, As 37%"}, {"frequency_cm-1": 233, "symmetry": "A′ (⊥ b)", "relative_intensity": 11, "raman_active": true, "kinetic_energy": "Ru 84%, As 16%"}, {"frequency_cm-1": 250, "symmetry": "A′ (⊥ b)", "relative_intensity": 56, "raman_active": true, "kinetic_energy": "As 67%, Ru 33%"}, {"frequency_cm-1": 262, "symmetry": "A″ (∥ b)", "relative_intensity": 100, "raman_active": true, "kinetic_energy": "P 81%, Ru 17%", "motion": "stretches Ru–P"}, {"frequency_cm-1": 279, "symmetry": "A′ (⊥ b)", "relative_intensity": 3, "raman_active": true, "kinetic_energy": "As 93%"}, {"frequency_cm-1": 285, "symmetry": "A′ (⊥ b)", "relative_intensity": 22, "raman_active": true, "kinetic_energy": "As 89%"}, {"frequency_cm-1": 292, "symmetry": "A′ (⊥ b)", "relative_intensity": 58, "raman_active": true, "kinetic_energy": "Ru 51%, As 48%"}, {"frequency_cm-1": 360, "symmetry": "A′ (⊥ b)", "relative_intensity": 35, "raman_active": true, "kinetic_energy": "P 82%", "motion": "stretches As–P"}, {"frequency_cm-1": 413, "symmetry": "A′ (⊥ b)", "relative_intensity": 41, "raman_active": true, "kinetic_energy": "P 85%", "motion": "stretches Ru–P"}]}, "ground_state": {"method": "r²SCAN", "program": "dft", "energy_above_hull_meV_per_atom": 12, "magnetic_order": "none"}, "notes_on_the_results": {"notes": ["The Born charges, as means over directions and each element's atoms, are −5.96 for Ru, 2.91 for As and 3.18 for P. A line's dipole needn't follow from the mean Born charges, since their principal values run from −6.79 to −4.63 for Ru and from 2.11 to 3.46 for As.", "The remaining notes are on the crystal's structure and ground state.", "In r²SCAN, a gap as narrow as this crystal's is often half the real one, or less."]}, "run_times": {"this_property": ["r²SCAN DFPT Γ-point phonons, permittivity and Born charges with their ground state (6 atoms, 216 k-points, 900-point k-mesh for the density and further k-points of its own for the field's response): 78 s on 16 vCPUs (AMD EPYC)."]}}